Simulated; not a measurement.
{"formula": "MgTiPd2Al2", "space_group": "P-3m1", "property": "electric field gradients and quadrupole couplings", "method": {"name": "r²SCAN", "program": "our DFT code", "known_error": "In our tests on 74 crystals, none a known magnet or with a U, 83 quadrupole couplings lay typically 10% from the measured ones, but small ones can be far off, and in four salts with nearly degenerate d orbitals Fe's Mössbauer splittings were mostly 1.6 to 3 times too large."}, "notes": ["The gradients are for atoms at rest. Vzz is the tensor's principal value of largest size. A coupling is the size of eQVzz/h, for the isotope's tabulated quadrupole moment Q (Stone, IAEA, INDC(NDS)-0833, 2021).", "The gradient at Pd is what is left of large parts that cancel. In our repeats of gradients over 0.3 × 10²¹ V/m² that passed our other checks, our DFT code's and VASP's sizes differed by over a quarter at 3 of 36 sites of Pd and 12 of 55 of Pt.", "The gradients are those of the magnetic state, whose order, uneven filling of the orbitals or slight distortion can give a site a gradient or an asymmetry that the structure's symmetry forbids. Where it makes a site's atoms differ, the largest is given. An NQR line leaves out the hyperfine field of that order, which would split it."], "caution": "Some of these results are doubtful; see the notes after them.", "structure": {"cell": {"a": 4.374, "c": 5.759}, "sites": [["Mg", "1a", 0, 0, 0], ["Ti", "1b", 0, 0, 0.5], ["Pd", "2d", "1/3", "2/3", 0.2551], ["Al", "2d", "1/3", "2/3", 0.7339]], "relaxed_in": "r²SCAN", "starting_structure": "a calculated one from the Alexandria database"}, "values": {"sites": {"Mg": {"Vzz_1e21_V_per_m2": -1.4, "asymmetry": 0.01, "isotope": "25Mg", "quadrupole_coupling_size_MHz": 6.72, "highest_NQR_line_MHz": 2.02}, "Ti": {"Vzz_1e21_V_per_m2": -2.15, "asymmetry": 0.07, "isotope": "49Ti", "quadrupole_coupling_size_MHz": 12.9, "highest_NQR_line_MHz": 2.75}, "Pd": {"Vzz_1e21_V_per_m2": 8.69, "asymmetry": 0.0, "isotope": "105Pd", "quadrupole_coupling_size_MHz": 139, "highest_NQR_line_MHz": 41.6}, "Al": {"Vzz_1e21_V_per_m2": 3.78, "asymmetry": 0.01, "Vzz_axis": "along c (towards a neighbouring Pd)", "isotope": "27Al", "quadrupole_coupling_size_MHz": 13.4, "highest_NQR_line_MHz": 4.01}}}, "ground_state": {"method": "r²SCAN", "program": "our DFT code", "energy_above_hull_meV_per_atom": 96, "magnetic_order": "antiferromagnetic", "kind_of_order_is_decided_in_this_method": false}, "notes_on_the_results": {"notes": ["By Löwdin's projections, Al's p orbital along the axis of Vzz holds 0.73 electrons, and the two across it 0.97 each on average. These counts move charge from anions to cations, so they compare only between sites with like neighbours, and to about 0.03 electron. In our tests such counts followed large changes of a gradient, but not always those of about 10%.", "At Mg, Ti and Pd, a coarser mesh of k-points may change the gradient by up to a quarter, or by 0.04 × 10²¹ V/m² where it is small.", "The remaining notes are on the crystal's structure and ground state.", "The magnetic order is undecided, since the lowest states are too close to rank with confidence. Only some starts reach its moments, and DFT often gives such a metal moments that the real one lacks, so this one's may not be real."]}, "run_times": {"this_property": ["Our DFT code, r²SCAN single point with electric field gradients, 2 runs (12 atoms, spin-polarised): 25 s (480 k-points) and 51 s (960 k-points) on 16 vCPUs (AMD EPYC).", "Our DFT code, r²SCAN single point (12 atoms, 486 k-points, spin-polarised): 37 s on 16 vCPUs (AMD EPYC).", "Together these used 30 vCPU-minutes."]}}